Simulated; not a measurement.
{"formula": "Ca5Sn3", "space_group": "I4/mcm", "property": "Bader charges", "method": {"name": "r²SCAN, with Bader's analysis of the density", "program": "our DFT code", "known_error": "In our tests on over 100 crystals, our DFT code's and VASP's mean charges of an element differed by 0.01 e in the median, and by about 0.3 e at most, in perchlorates, where our DFT code's match a calculation with all the electrons."}, "notes": ["Sites are numbered by element in the order of the structure's list, and are given only where an element's atoms differ by 0.05 e or more.", "A Bader charge is not an oxidation state: in a salt it's usually smaller, and in an alloy it also counts how the atoms share the space.", "Our own script averages the atoms' charges, and gives any maximum of the density on a bond between two like atoms of a non-metal or metalloid to those atoms.", "Electrons between the atoms, as in an electride, count as an atom's unless the density has a maximum there.", "The values leave out spin–orbit coupling."], "caution": "The crystal's structure or ground state is in some doubt; see the notes after the results.", "values": {"mean_charges_e": {"Ca": 1.33, "Sn": -2.22}, "charges_of_unlike_sites_e": {"Sn1": -2.67, "Sn2": -1.99}, "mean_basin_volumes_Å3": {"Ca": 17.3, "Sn": 56.5}}, "structure": {"cell": {"a": 8.137, "c": 15.474}, "sites": [["Ca", "4c", 0, 0, 0], ["Ca", "16l", 0.1773, 0.6773, 0.141], ["Sn", "4a", 0, 0, 0.25], ["Sn", "8h", 0.3757, 0.8757, 0]], "relaxed_in": "r²SCAN", "starting_structure": "a calculated one from the Materials Project"}, "ground_state": {"method": "r²SCAN", "program": "our DFT code", "energy_above_hull_meV_per_atom": 6, "magnetic_order": "none"}, "notes_on_the_results": {"notes": ["The remaining notes are on the crystal's structure and ground state.", "Learned potentials relaxed some other structures of this formula and put them higher, and DFT didn't calculate them, so one may still be lower."]}, "run_times": {"this_property": ["Our DFT code, r²SCAN single point with Bader charges (16 atoms, 200 k-points): 15 s on 16 vCPUs (AMD EPYC)."]}}